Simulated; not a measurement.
{"formula": "Cu3Nb2O8", "space_group": "P-1", "property": "electronic permittivity and Born charges", "method": {"name": "HSE06 perturbation theory, with the ions held, on the structure from r²SCAN, in its magnetic order", "program": "dft", "known_error": "In our tests of HSE06 on 15 magnetic insulators, beside four in which it gave no value or didn't finish, the electronic permittivity was typically 6% from the measured one, and no crystal's mean error was much over 10%, except in two compounds of Eu, whose values were 20 and 51% too high."}, "notes": ["The indices and the reflectance, at normal incidence, hold well below the gap and above the vibrations, and the polarisability is by Clausius and Mossotti's relation. A single permittivity is a mean over directions, and the single index and the reflectance follow from the mean electronic permittivity. The principal indices are listed lowest first, and the birefringence is their spread.", "Tensors have x along a and y in the plane of a and b, and a Born tensor is that of the atom at its site's listed position, with a row for each direction of the field. An element's sites are numbered in the structure's order.", "The structure's stability wasn't tested in HSE06.", "The remaining notes are on the crystal's structure and ground state.", "A crystal with this formula and space group has been made, but this one began from another, predicted structure, and needn't have the same arrangement of atoms.", "r²SCAN can choose the wrong magnetic order, or give one to a crystal that really has none."], "caution": "Some of these results are doubtful; see the notes after them.", "structure": {"cell": {"a": 5.714, "b": 5.289, "c": 6.477, "alpha": 79.1, "beta": 95.11, "gamma": 65.28}, "sites": [["Cu", "1a", 0, 0, 0], ["Cu", "2i", 0.2697, 0.154, 0.3383], ["Nb", "2i", 0.3623, 0.367, 0.8364], ["O", "2i", 0.0984, 0.6996, 0.6807], ["O", "2i", 0.2457, 0.1456, 0.0383], ["O", "2i", 0.314, 0.6083, 0.1068], ["O", "2i", 0.3866, 0.1655, 0.6195]], "relaxed_in": "r²SCAN", "starting_structure": "a calculated one from the Open Quantum Materials Database"}, "values": {"electronic_permittivity": 4.05, "refractive_index": 2.01, "principal_refractive_indices": [1.867, 2.048, 2.114], "birefringence": 0.247, "reflectance_below_the_gap": 0.113, "electronic_polarisability_Å3_per_formula_unit": 20.6, "electronic_permittivity_tensor": [[4.1, -0.31, 0.31], [-0.31, 4.19, 0.19], [0.31, 0.19, 3.86]], "born_charges_e": [{"site": "Cu1", "mean": 2.1, "tensor": [[2.96, -0.56, 0.57], [-0.08, 2.44, 0.05], [0.17, -0.21, 0.9]]}, {"site": "Cu2", "mean": 2.19, "tensor": [[2.04, -0.37, 0.05], [-0.81, 1.92, 0.19], [0.43, 0.32, 2.62]]}, {"site": "Nb", "mean": 5.29, "tensor": [[4.97, 0.02, 0.52], [0.08, 5.88, 0.56], [0.37, 0.45, 5.0]]}, {"site": "O1", "mean": -1.98, "tensor": [[-1.92, 1.25, -0.77], [1.17, -2.51, 0.86], [-0.55, 0.61, -1.5]]}, {"site": "O2", "mean": -2.09, "tensor": [[-2.34, -0.58, 0.82], [-0.51, -1.79, 0.28], [0.76, 0.55, -2.15]]}, {"site": "O3", "mean": -2.21, "tensor": [[-3.2, -0.19, -0.73], [-0.11, -2.0, -0.51], [-0.7, -0.29, -1.43]]}, {"site": "O4", "mean": -2.25, "tensor": [[-1.03, 0.16, -0.18], [0.23, -2.73, -1.41], [-0.39, -1.53, -2.99]]}]}, "ground_state": {"method": "r²SCAN", "program": "dft", "energy_above_hull_meV_per_atom": 89, "magnetic_order": "antiferromagnetic"}, "notes_on_the_results": {"notes": ["Where the gap without exact exchange is narrow or closed, as it is here, HSE06's electronic permittivity can be far off.", "The remaining notes are on the crystal's structure and ground state.", "The crystal's relaxation moved far from the starting structure.", "Another structure of this formula, one from the Materials Project in space group P-1 too but with its atoms arranged differently, lies 60 meV per atom below the crystal.", "Without a U, the gap in r²SCAN of a compound with moments on an open d shell can be several times too narrow."]}, "run_times": {"this_property": ["HSE06 single point (26 atoms, 24 k-points, spin-polarised): 2.4 min on 16 vCPUs (AMD EPYC).", "HSE06 DFPT permittivity and Born charges with their ground state (26 atoms, 24 k-points, spin-polarised): 41 min on 32 vCPUs (AMD EPYC).", "Together these used 23 vCPU-hours."]}}